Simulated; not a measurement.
{"formula": "LiPN2", "space_group": "I-42d", "property": "lattice thermal conductivity", "of": {"temperature_K": 600}, "method": {"name": "the phonons' Boltzmann equation with three-phonon, four-phonon and isotope scattering, and wave-like tunnelling between branches, on forces from r²SCAN", "program": "The DFT code, phono3py 4.13 and FourPhonon 1.3, with our own scripts for the force constants", "known_error": "In our test of r²SCAN near 300 K on 44 crystals that are bonded in three dimensions, it lay typically 13% above single crystals' measured values and 50% above polycrystals', and one in ten was off by a factor of 2."}, "notes": ["The crystal is taken as perfectly ordered, and any mixing of its elements on one kind of site, as in a solid solution, would usually lower the conductivity, and greatly if their masses differ widely.", "The conductivity is a mean over directions, for the perfect lattice as it is at 0 K, whether or not that survives to this temperature.", "The force constants were fitted to the forces in 140 randomly displaced supercells, with Born charges found by perturbation theory with r²SCAN.", "The strongest bonds set the cubic forces' share, which says little of a loosely held atom.", "The carriers' medians are weighted by the heat that each mode carries, and that of the free path needn't be the product of the other two. These medians follow whichever modes still carry the heat, so more scattering can raise them.", "Branches are counted from the lowest at each wavevector.", "The phonons' mesh has 1,134 wavevectors, and a listed mode's share of the heat is that of all its equivalent wavevectors together. The modes nearest Γ also stand for the longer waves that the mesh misses, so their shares, and those of the lowest frequencies, depend on the mesh.", "Tunnelling between branches is in the conductivity, and is left out of the shares of the heat and of the medians.", "The grains' walls are taken to scatter every phonon. The values by axis within one grain have the bulk crystal's tunnelling.", "Wavevectors q are in the reciprocal axes of the conventional cell.", "The remaining notes are on the crystal's structure and ground state.", "The gap in r²SCAN is typically 20 to 30% too narrow, by our tests."], "values": {"conductivity_W_per_m_K": 19, "conductivity_by_axis_W_per_m_K": {"a": 18, "b": 18, "c": 20}, "isotopically_pure_conductivity_W_per_m_K": 19, "conductivity_in_100_nm_grains_W_per_m_K": 13, "conductivity_by_axis_within_one_100_nm_grain_W_per_m_K": {"a": 13, "b": 13, "c": 14}, "frequency_below_which_heat_is_carried_in_100_nm_grains_cm-1": {"50%": 183, "90%": 399}, "percent_of_heat_by_the_lowest_three_branches_in_100_nm_grains": 80, "lattice_thermal_diffusivity_mm2_per_s": 5.0, "isochoric_heat_capacity_MJ_per_m3_K": 3.74, "heat_carriers": {"median_free_path_nm": 24, "median_speed_km_per_s": 5.7, "median_lifetime_ps": 3.7, "percent_of_heat_capacity_that_carries_half_the_heat": 1.7}, "frequency_below_which_heat_is_carried_cm-1": {"50%": 157, "90%": 359}, "percent_of_heat_by_frequency_cm-1": {"0 to 50": 6, "50 to 100": 21, "100 to 150": 20, "150 to 200": 19, "200 to 250": 14, "250 to 300": 5, "300 to 350": 3, "350 to 400": 3, "400 to 450": 1, "450 to 500": 1, "over 500": 5}, "percent_of_heat_by_branch": {"1": 33, "2": 31, "3": 21, "4": 2, "5": 2, "6": 2, "7 to 24": 10}, "modes_that_carry_the_most_heat": [{"branch": 1, "at": "q = (1/9, 0, 0)", "equivalent_wavevectors": 4, "frequency_cm-1": 39, "speed_km_per_s": 5.0, "lifetime_ps": 56, "percent_of_heat": 3.1}, {"branch": 2, "at": "q = (1/9, 1/9, 1/7)", "equivalent_wavevectors": 8, "frequency_cm-1": 90, "speed_km_per_s": 6.7, "lifetime_ps": 19, "percent_of_heat": 2.6}, {"branch": 1, "at": "q = (1/9, 1/9, 0)", "equivalent_wavevectors": 4, "frequency_cm-1": 76, "speed_km_per_s": 6.4, "lifetime_ps": 34, "percent_of_heat": 2.5}, {"branch": 3, "at": "q = (0, 0, 1/7)", "equivalent_wavevectors": 2, "frequency_cm-1": 57, "speed_km_per_s": 8.7, "lifetime_ps": 41, "percent_of_heat": 2.5}, {"branch": 2, "at": "q = (1/9, 0, 0)", "equivalent_wavevectors": 4, "frequency_cm-1": 61, "speed_km_per_s": 7.4, "lifetime_ps": 20, "percent_of_heat": 2.4}, {"branch": 3, "at": "q = (1/9, 0, 1/7)", "equivalent_wavevectors": 8, "frequency_cm-1": 113, "speed_km_per_s": 10, "lifetime_ps": 6.1, "percent_of_heat": 2.3}, {"branch": 1, "at": "q = (1/9, 0, 1/7)", "equivalent_wavevectors": 8, "frequency_cm-1": 50, "speed_km_per_s": 5.2, "lifetime_ps": 21, "percent_of_heat": 1.9}, {"branch": 3, "at": "q = (1/9, 0, 0)", "equivalent_wavevectors": 4, "frequency_cm-1": 80, "speed_km_per_s": 9.5, "lifetime_ps": 9.2, "percent_of_heat": 1.8}], "heat_capacity_weighted_anharmonic_linewidth_percent_of_frequency": 1.3, "cubic_forces_at_classical_thermal_displacements_percent_of_harmonic": 18, "four_phonon_percent_of_heat_carrying_phonons_scattering": 9, "tunnelling_percent_of_conductivity": 3}, "structure": {"cell": {"a": 4.527, "c": 7.252}, "sites": [["Li", "4a", 0, 0, 0], ["P", "4b", 0, 0, 0.5], ["N", "8d", 0.3314, 0.25, 0.125]], "relaxed_in": "r²SCAN", "starting_structure": "a measured one from the Crystallography Open Database"}, "ground_state": {"method": "r²SCAN", "program": "dft", "energy_above_hull_meV_per_atom": 0, "magnetic_order": "none"}, "notes_on_the_results": {"notes": ["The conductivity would be 11% higher without four-phonon scattering, and unchanged in the relaxation-time approximation.", "Our own correction for the longest sound waves, which phono3py's mesh samples poorly, gives 10% of the conductivity.", "Tunnelling isn't calculated again for the mean values without four-phonon scattering, with one isotope of each element and in grains, but is held at 0.63 W/(m K).", "By the fitted force constants, the lowest optical mode at Γ is 318 cm⁻¹, moving the atoms mostly along c, with 89% of its kinetic energy on Li; and the lowest mode of the waves that double the cell, at q = (1/2, 0, 1/2), is 146 cm⁻¹, with 46% of its kinetic energy on P and 45% on N.", "A separate calculation of its harmonic spectrum, by frozen waves, found no imaginary mode at its own wavevectors."]}, "run_times": {"this_property": ["Drawing of randomly displaced supercells: 2 s on 4 vCPUs (AMD EPYC).", "r²SCAN single point, 144 runs: from 5 s (32 atoms, 2×2×2 k-mesh) to 15 s (40 atoms, 16 k-points) on 4 vCPUs (AMD EPYC), summing to 23 min.", "r²SCAN DFPT permittivity and Born charges with their ground state (8 atoms, 5×5×5 k-mesh, further k-points of its own for the field's response): 6 s on 4 vCPUs (AMD EPYC).", "phono3py and FourPhonon, phonon Boltzmann transport with three-phonon scattering and randomly sampled four-phonon processes, after a fit of force constants to given forces (8 atoms, 1,134 three-phonon q-points): 2.3 min on 16 vCPUs (AMD EPYC).", "Together these used 2.2 vCPU-hours."]}}